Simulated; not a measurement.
{"formula": "Sr2MnScO6", "space_group": "Fm-3m", "property": "electric field gradients and quadrupole couplings", "method": {"name": "r²SCAN+U (U = 1.7 eV on Mn)", "program": "dft", "known_error": "In our tests on 74 crystals, none a known magnet or with a U, 83 quadrupole couplings lay typically 10% from the measured ones, but small ones can be far off, and in four salts with nearly degenerate d orbitals Fe's Mössbauer splittings were mostly 1.6 to 3 times too large."}, "notes": ["The gradients are for atoms at rest. Vzz is the tensor's principal value of largest size. A coupling is the size of eQVzz/h, for the isotope's tabulated quadrupole moment Q (Stone, IAEA, INDC(NDS)-0833, 2021).", "The gradients are those of the magnetic state, whose order, uneven filling of the orbitals or slight distortion can give a site a gradient or an asymmetry that the structure's symmetry forbids. Where it makes a site's atoms differ, the largest is given. An NQR line leaves out the hyperfine field of that order, which would split it.", "The remaining notes are on the crystal's structure and ground state.", "r²SCAN+U can choose the wrong magnetic order, or give one to a crystal that really has none."], "caution": "The crystal's structure or ground state is in some doubt; see the notes after the results.", "values": {"sites": {"Sr": {"Vzz_1e21_V_per_m2": 0.0}, "Mn": {"Vzz_1e21_V_per_m2": 0.0}, "Sc": {"Vzz_1e21_V_per_m2": 0.0}, "O": {"Vzz_1e21_V_per_m2": 2.86, "asymmetry": 0.0, "Vzz_axis": "along ⟨100⟩ (along its bonds to Mn and Sc)", "isotope": "17O", "quadrupole_coupling_size_MHz": 1.77, "highest_NQR_line_MHz": 0.532}}}, "structure": {"cell": {"a": 7.88}, "sites": [["Sr", "8c", 0.25, 0.25, 0.25], ["Mn", "4a", 0, 0, 0], ["Sc", "4b", 0.5, 0.5, 0.5], ["O", "24e", 0.2388, 0, 0]], "relaxed_in": "r²SCAN+U (U = 1.7 eV on Mn)", "starting_structure": "a calculated one from the Alexandria database"}, "ground_state": {"method": "r²SCAN+U", "program": "dft", "energy_above_hull_meV_per_atom": 22, "magnetic_order": "ferromagnetic"}, "notes_on_the_results": {"notes": ["Among the atoms of O, Vzz lies along 3 different directions.", "By Löwdin's projections, O's p orbital along the axis of Vzz holds 1.59 electrons, and the two across it 1.67 each on average. These counts move charge from anions to cations, so they compare only between sites with like neighbours, and to about 0.03 electron. In our tests an imbalance of under 0.2 electron followed the gradient poorly.", "The remaining notes are on the crystal's structure and ground state.", "The Mn ions lie on a symmetry axis and, by a rough count from the net moment, may have their d level partly filled. Uniform strains that split it led to no clearly lower state, but no run started from a Jahn–Teller distortion that alternates from ion to ion. So r²SCAN+U could have missed a gap that needs such a distortion, or an order of the orbitals or charges.", "The electrons with a U may settle in several states, and this is the lowest that a search found in this cell.", "The crystal comes out as a metal with its U, which suits insulators: a U favours moments, and an order of charges or orbitals that would open a gap can be missed."]}, "run_times": {"this_property": ["r²SCAN+U single point with electric field gradients, 2 runs (10 atoms, spin-polarised): 14 s (12×12×12 k-mesh) and 22 s (15×15×15 k-mesh) on 16 vCPUs (AMD EPYC).", "r²SCAN+U single point (10 atoms, 1,024 k-points, spin-polarised): 29 s on 4 vCPUs (AMD EPYC).", "Together these used 12 vCPU-minutes."]}}